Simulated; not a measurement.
{"formula": "IrIn3", "space_group": "P4_2/mnm", "property": "surface energy and work function", "of": {"face": "(1 1 1)", "termination": "half a plane of In, with In at 0.18 Å beneath it as cut"}, "method": {"name": "r²SCAN on a slab", "program": "dft", "known_error": "In our r²SCAN tests, work functions were 0.2 eV too low on average and up to 0.7 (37 faces of 16 crystals), and five elements' mean surface energies within 21% of measurement; compounds' are untested."}, "notes": ["The surface stress is rough: in our test on one face of a metal, it went from 0.8 to 1.9 N/m with the mesh and the thickness.", "The cut leaves half of one plane on each side, and a face that ends in a whole plane can have very different values.", "The cut breaks 16.0 In–In (2.98 to 3.27 Å), 11.4 Ir–In (2.65 to 2.79 Å) and 1.1 Ir–Ir (3.14 Å) bonds per nm², for the two new faces together.", "The slab is bare and stoichiometric. A learned potential (PET-OMat) chose its cut and starting positions, from which r²SCAN relaxed it. A reconstruction may have been missed, and no other thickness was tried.", "The values leave out spin–orbit coupling."], "values": {"surface_energy_J_per_m2": 0.77, "work_function_eV": 4.11, "tensile_surface_stress_averaged_over_directions_N_per_m": 1.9, "outer_atoms_move_out_from_slab_middle_A": {"In": -0.05}}, "structure": {"cell": {"a": 7.039, "c": 7.262}, "sites": [["Ir", "4f", 0.158, 0.158, 0], ["In", "4c", 0, 0.5, 0], ["In", "8j", 0.3501, 0.3501, 0.2572]], "relaxed_in": "r²SCAN", "starting_structure": "a calculated one from the Materials Project", "slab": {"atoms": 48, "thickness_A": 12.3, "surface_cell": {"a": 9.95, "b": 10.11, "gamma": 60.5}}}, "ground_state": {"method": "r²SCAN", "program": "dft", "energy_above_hull_meV_per_atom": 0, "magnetic_order": "none"}, "notes_on_the_results": {"notes": ["Another cut of this face gives 0.75 J/m², as the mean of its two sides."]}, "run_times": {"this_property": ["The learned potential PET-OMat, first guess at the structure, which DFT may not use (16 atoms): 14 s on 4 vCPUs (AMD EPYC).", "The learned potential PET-OMat, screening and relaxations of candidate slabs, 3 runs (at most 112 atoms): from 57 s (1 face) to 5.3 min (13 faces) on 16 vCPUs (AMD EPYC), summing to 7.7 min.", "r²SCAN relaxation in a fixed cell, 5 runs (cell with vacuum): from 48 s (32 atoms, 36 k-points, 7 steps) to 3.1 min (48 atoms, 16 k-points, 10 steps) on 16 vCPUs (AMD EPYC), summing to 9.8 min.", "r²SCAN single point, 9 runs: from 22 s (16 atoms, 576 k-points) to 2.1 min (64 atoms, 32 k-points, cell with vacuum) on 16 vCPUs (AMD EPYC), summing to 11 min.", "Together these used 7.6 vCPU-hours.", "These runs were for 5 cuts of its faces together."]}}